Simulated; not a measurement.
{"formula": "K3NaCr2O8", "space_group": "P-3m1", "property": "elastic stiffness", "method": {"name": "r²SCAN, from the stresses under strains of about 1% with the atoms relaxed, at 0 K", "program": "dft", "known_error": "In our tests of r²SCAN on semiconductors and insulators without moments, the bulk modulus was typically 6% from the measured one (167 crystals), and the shear modulus 4%, mostly too high (57)."}, "notes": ["The constants are the independent ones, in Voigt's notation, with x along a and y in the plane of a and b.", "The first three moduli are a polycrystal's, as Hill's means of Reuss's and Voigt's bounds, and they give the sound speeds and the Debye temperature. The hydrostatic bulk modulus is a single crystal's, in the limit of zero pressure. The minimum conductivity is Cahill's estimate of what vibrations alone would carry in the same solid fully disordered, at high temperature, and isn't the crystal's.", "An elastically stable crystal can still have unstable vibrations.", "The remaining notes are on the crystal's structure and ground state.", "In a chromate or an alkali metal's vanadate, the gap in r²SCAN can be too wide, as four were by 15 to 23% in our tests."], "values": {"bulk_modulus_GPa": 34.7, "shear_modulus_GPa": 19.8, "young_modulus_GPa": 49.8, "poisson_ratio": 0.26, "elastically_stable": true, "elastic_constants_GPa": {"C11": 63.0, "C12": 21.6, "C13": 15.2, "C33": 82.8, "C44": 15.9, "C14": -4.5}, "density_g_per_cm3": 2.82, "hydrostatic_bulk_modulus_GPa": 34.6, "bulk_modulus_bounds_GPa": [34.6, 34.8], "shear_modulus_bounds_GPa": [18.6, 21.0], "universal_anisotropy_index": 0.64, "bulk_over_shear_modulus": 1.75, "young_moduli_along_x_y_z_GPa": [52.1, 52.1, 77.3], "linear_compressibilities_along_x_y_z_per_TPa": [10.3, 10.3, 8.28], "longitudinal_sound_speed_km_per_s": 4.65, "transverse_sound_speed_km_per_s": 2.65, "mean_sound_speed_km_per_s": 2.94, "debye_temperature_K": 350, "minimum_lattice_thermal_conductivity_W_per_m_K": 0.88}, "measured": ["The measured elastic constants are C₁₁ = 60.4 GPa and C₃₃ = 64.4 GPa, at 295 K, by ultrasonic pulse-echo, on a single crystal (Radzhabov et al., 2004).", "The measured elastic constant C₄₄ is 15.1 GPa, which softens towards a ferroelastic transition on cooling, at 295 K, by ultrasonic pulse-echo, on a single crystal (Radzhabov et al., 2004).", "Crystals usually soften as they warm, so a modulus that is measured at room temperature tends to lie below the true one at 0 K.", "Measured: density 2.767 g/cm³ (hexagonal)."], "structure": {"cell": {"a": 5.814, "c": 7.478}, "sites": [["K", "1a", 0, 0, 0], ["K", "2d", "1/3", "2/3", 0.3386], ["Na", "1b", 0, 0, 0.5], ["Cr", "2d", "1/3", "2/3", 0.7762], ["O", "2d", "1/3", "2/3", 0.9928], ["O", "6i", 0.1802, 0.8198, 0.6983]], "relaxed_in": "r²SCAN", "starting_structure": "a measured one from the Crystallography Open Database"}, "ground_state": {"method": "r²SCAN", "program": "dft", "energy_above_hull_meV_per_atom": 0, "magnetic_order": "none"}, "run_times": {"this_property": ["r²SCAN relaxation in a fixed cell for the elastic constants, 5 runs (14 atoms, 100 k-points): from 6 s (2 steps) to 22 s (6 steps) on 16 vCPUs (AMD EPYC), summing to 81 s."]}}